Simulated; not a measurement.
{"formula": "VFe2Pt8", "space_group": "C2/m", "property": "magnetic moments under pressure", "method": {"name": "r²SCAN, from cells of slightly less and more volume with the shape and atoms relaxed, at 0 K", "program": "dft", "known_error": "In our tests of r²SCAN on three strongly magnetic metals, the net moment's fall with pressure was within 12% of the measured one in two of them, but three times too small in YFe₂, and in 29 crystals whose d ln m/d ln V was 1 or more, another meta-GGA found no magnetic order in half, and typically differed by a factor of two in the rest."}, "notes": ["The values leave out spin–orbit coupling.", "The remaining notes are on the crystal's structure and ground state.", "r²SCAN puts the magnetic metals Cr, Fe and Co too low in energy beside many of their compounds, so one that has been made can seem unstable, most of all where that element is among its competing phases.", "r²SCAN can give a metal moments that are too large, or that the real one lacks, and can choose the wrong order."], "values": {"log_moment_slope_with_log_volume": 0.92, "hydrostatic_bulk_modulus_GPa": 234}, "structure": {"cell": {"a": 13.947, "b": 3.906, "c": 6.194, "beta": 106.77}, "sites": [["V", "2a", 0, 0, 0], ["Fe", "4i", 0.2767, 0, 0.356], ["Pt", "4i", 0.0996, 0, 0.4517], ["Pt", "4i", 0.1813, 0, 0.9162], ["Pt", "4i", 0.3617, 0, 0.8111], ["Pt", "4i", 0.4543, 0, 0.2717]], "relaxed_in": "r²SCAN", "starting_structure": "a calculated one from the Alexandria database"}, "ground_state": {"method": "r²SCAN", "program": "dft", "energy_above_hull_meV_per_atom": 43, "magnetic_order": "ferrimagnetic"}, "notes_on_the_results": {"notes": ["With 2% less and more volume (steps of 0.02 in ln V), and the shape and atoms relaxed, in the same magnetic order, the pressure changes by +4.92 and −4.43 GPa, which is a bulk modulus of 234 GPa. Each 1% of volume changes a by 0.33%, b by 0.33% and c by 0.35%, and the angles too.", "The integral of the spin density's size, which is 1.01 μB per atom, changes by −1.90% when squeezed and by +1.78% when stretched, so d ln m/d ln V is 0.92. The net moment changes by −0.025 and +0.029 μB per formula unit."]}, "run_times": {"this_property": ["r²SCAN relaxation in a fixed cell, 9 runs (11 atoms, 600 k-points, spin-polarised): from 51 s (2 steps) to 1.8 min (4 steps) on 16 vCPUs, summing to 11 min."]}}